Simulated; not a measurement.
{"formula": "W2CoPt", "space_group": "I4/mmm", "property": "magnetic ordering temperature, exchange couplings and magnons", "method": {"name": "r²SCAN linear response, with a classical Monte Carlo", "program": "The DFT code and UppASD 6.0.2"}, "notes": ["The spins are turned slightly, with all the electrons free to relax, and the energy is mapped on E = −Σ J e·e over pairs of unit vectors, so a positive J favours parallel spins.", "The Curie–Weiss temperature is much rougher than an ordering temperature, and can have the wrong sign where couplings compete.", "A coupling's neighbours are the number of such pairs that an atom of its first site has, on average.", "The values leave out spin–orbit coupling.", "The remaining notes are on the crystal's structure and ground state.", "r²SCAN puts the magnetic metals Cr, Fe and Co too low in energy beside many of their compounds, so one that has been made can seem unstable, most of all where that element is among its competing phases.", "r²SCAN can give a metal moments that are too large, or that the real one lacks, and can choose the wrong order."], "caution": "Some of these results are doubtful; see the notes after them.", "structure": {"cell": {"a": 3.786, "c": 7.968}, "sites": [["W", "4d", 0, 0.5, 0.25], ["Co", "2a", 0, 0, 0], ["Pt", "2b", 0, 0, 0.5]], "relaxed_in": "r²SCAN", "starting_structure": "a calculated one from the Alexandria database"}, "values": {"neel_temperature_K": 142, "mean_field_temperature_K": 232, "curie_weiss_temperature_K": -148, "model_keeps_the_order": true, "magnon_bandwidth_meV": 283, "mean_spins_with_what_they_induce_μB": {"Co": 0.86}, "chief_couplings": [{"pair": "Co–Co", "distance_Å": 3.79, "neighbours": 4, "spins": "parallel", "J_meV": 9.6}, {"pair": "Co–Co", "distance_Å": 4.8, "neighbours": 8, "spins": "opposed", "J_meV": -6.5}, {"pair": "Co–Co", "distance_Å": 5.35, "neighbours": 4, "spins": "parallel", "J_meV": -5.9}, {"pair": "Co–Co", "distance_Å": 7.19, "neighbours": 16, "spins": "opposed", "J_meV": 0.49}, {"pair": "Co–Co", "distance_Å": 8.96, "neighbours": 8, "spins": "opposed", "J_meV": -0.7}, {"pair": "Co–Co", "distance_Å": 10.99, "neighbours": 8, "spins": "parallel", "J_meV": -0.5}]}, "ground_state": {"method": "r²SCAN", "program": "dft", "energy_above_hull_meV_per_atom": 104, "magnetic_order": "antiferromagnetic"}, "notes_on_the_results": {"notes": ["In this calculation it is a metal.", "All of one atom's couplings add up to: Co +60.0 meV. In such a sum each counts as positive where it favours this order. The model fades them out between 12 and 24 Å, and each sum is of the faded ones, though the chief couplings are given whole. In the model, parallel spins lie 49 meV per spin above this order, with the structure held.", "In the model this order is stable against every small turn, so no spiral, canting or other order lies lower.", "Moments this small change their size as they turn, which the model leaves out, so the temperatures may be wrong by a factor of two or more. Couplings that oppose this order cancel 45% of those that favour it. The Monte Carlo's figure is sensitive to errors in that share.", "The magnons are from linear spin-wave theory without anisotropy, and long waves travel at 37 km/s in the fastest direction. The long waves' speed in the slowest direction couldn't be settled. But the long waves depend too much on distant couplings for that to be given as a value. The higher magnons would be broadened by the electrons' spin flips. The model holds these small moments at a fixed size, so its magnons may be far off.", "The response is on a k-mesh of 1,183 points, with a smearing of 0.1 eV.", "A metal's distant couplings converge slowly. In our test on 142 metals of up to 16 atoms, by the force theorem, a k-mesh 1.5 times as fine, with the couplings faded out by 36 Å, changed the mean-field temperature by a median 1%. It changed those stiffnesses and magnon speeds that we would give as values by a median 3%, and one in ten by over 14%, and it reversed the order's stability against small turns in 9 of the metals."]}, "run_times": {"this_property": ["r²SCAN single point (8 atoms, 128 k-points, spin-polarised, light settings): 10 s on 4 vCPUs (Intel Xeon).", "r²SCAN single point with exchange couplings (8 atoms, 1,183 k-points, spin-polarised): 6.9 min on 8 vCPUs (Intel Xeon).", "UppASD, classical Heisenberg Monte Carlo temperature scan with the model's ground state and spin waves (2 spins and 990 couplings per cell, supercells of some thousands of spins): 15 min on 2 vCPUs (AMD EPYC).", "Together these used 87 vCPU-minutes."]}}